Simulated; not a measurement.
{"formula": "Rb2Pa2O5F2", "space_group": "I4/mmm", "property": "effective masses", "method": {"name": "r²SCAN without spin–orbit coupling or phonons, as the bare bands' conductivity masses, averaged over each edge's carriers at 300 K", "program": "The DFT code and BoltzTraP2 26.3.1"}, "notes": ["A carrier's mass is the harmonic mean over directions.", "The distance to the next band is the least at one k-point, among the states within 0.1 eV of the edge.", "A density-of-states mass gives the effective density of states at 300 K, and can lie under the conductivity mass where a band isn't parabolic.", "Values are capped at 50 mₑ. A heavier mass is only rough, and the interpolation's noise can make it far too light.", "In reality an actinide's 5f bands are much changed by spin–orbit coupling and by correlation, which are left out, so the figures for any edge that is made of them are only a rough guide.", "Coordinates of k are in the reciprocal axes of the conventional cell.", "The remaining notes are on the crystal's structure and ground state.", "Few compounds of Pa have been made, so a missing competing phase is likelier than usual.", "Where empty 5f levels set the gap, that in r²SCAN can be far narrower than a hybrid functional's, and we haven't tested it against measurement.", "With spin–orbit coupling a gap in r²SCAN is usually too narrow, so it needn't be nearer the real one than the gap without."], "caution": "Some of these results are doubtful; see the notes after them.", "structure": {"cell": {"a": 4.261, "c": 23.643}, "sites": [["Rb", "4e", 0, 0, 0.3102], ["Pa", "4e", 0, 0, 0.0895], ["O", "2a", 0, 0, 0], ["O", "8g", 0, 0.5, 0.103], ["F", "4e", 0, 0, 0.1901]], "relaxed_in": "r²SCAN", "starting_structure": "a calculated one from the Alexandria database"}, "values": {"electron_mass_mₑ": 15, "electron_masses_by_direction_mₑ": {"in the ab plane": 9.9, "along c": "over 50"}, "electron_density_of_states_mass_mₑ": 10, "effective_density_of_conduction_states_at_300_K_per_cm3": 8.3e+20, "conduction_bottom_at": "zone-boundary point k = (0.5, 0.5, 0)", "distance_to_the_next_conduction_band_eV": 0.04, "hole_mass_mₑ": 0.96, "hole_masses_by_direction_mₑ": {"in the ab plane": 0.64, "along c": "over 50"}, "hole_density_of_states_mass_mₑ": 3.3, "effective_density_of_valence_states_at_300_K_per_cm3": 1.5e+20, "valence_top_at": "Γ", "distance_to_the_next_valence_band_eV": 0.0}, "ground_state": {"method": "r²SCAN", "program": "dft", "energy_above_hull_meV_per_atom": 34, "magnetic_order": "none"}, "notes_on_the_results": {"notes": ["Electrons, whose edge lies at the zone-boundary point k = (0.5, 0.5, 0): 9.89 mₑ in the ab plane and 10000 along c, with a harmonic mean of 14.8. Their density-of-states mass, with all bands and valleys, is 10.3 mₑ. At the edge's own wavevector, the next band lies 0.12 eV higher. Among the states within 0.1 eV of the edge, that vertical distance falls to about 0.04 eV.", "Holes, whose edge lies at Γ: 0.64 mₑ in the ab plane and 1000 along c, with a harmonic mean of 0.96. Their density-of-states mass, with all bands and valleys, is 3.35 mₑ. Two bands meet at the edge, to within 5 meV."], "on_the_method": {"known_error": "We have no test on bands as narrow as its electrons', whose masses depend strongly on the functional, and whose real carriers often hop as small polarons."}}, "run_times": {"this_property": ["r²SCAN single point with band energies, 2 runs (11 atoms, 49 k-points): 9 s (bands at 2 k-points) and 14 s (bands at 35 k-points) on 4 vCPUs (Intel Xeon).", "r²SCAN single point with band energies, 5 runs (11 atoms, 49 k-points): from 10 s (bands at 320 k-points) to 22 s (bands at 243 k-points) on 16 vCPUs, summing to 81 s.", "BoltzTraP2, band interpolation and Boltzmann transport (11 atoms, 10 bands, 615 irreducible k-points): 19 s on 4 vCPUs (AMD EPYC).", "Together these used 24 vCPU-minutes."]}}